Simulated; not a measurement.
{"formula": "SrBe2Si2O7", "space_group": "Pmn2_1", "property": "refractive index and optical absorption", "method": {"name": "r²SCAN by independent particles, moved to HSE06's gap, without excitons, local fields, phonons or spin–orbit coupling", "program": "dft", "known_error": "In our tests on 54 crystals with direct gaps over 1.2 eV, it missed the refractive index measured below the gap by 3% on average, while Abbe numbers were about a quarter too high, and absorption near the edge was often only half the measured."}, "notes": ["The onsets share the error of HSE06's gap. In our tests on 19 crystals other than halides to which it gave over 6 eV, HSE06 missed the measured gap, mostly an edge of absorption, by 0.65 eV on average, and was usually too narrow.", "The remaining notes are on the crystal's structure and ground state.", "The gap in r²SCAN is typically 20 to 30% too narrow, by our tests."], "structure": {"cell": {"a": 11.512, "b": 4.827, "c": 4.6}, "sites": [["Sr", "2a", 0, 0.1864, 0], ["Be", "4b", 0.2497, 0.8314, 0.0086], ["Si", "4b", 0.1273, 0.6718, 0.4956], ["O", "2a", 0, 0.788, 0.6118], ["O", "4b", 0.1309, 0.7257, 0.1503], ["O", "4b", 0.1345, 0.3469, 0.5725], ["O", "4b", 0.2272, 0.8589, 0.6537]], "relaxed_in": "r²SCAN", "starting_structure": "a guess, made by putting other elements into another crystal's structure, and relaxing or resizing it with learned potentials"}, "values": {"refractive_index_at_long_wavelengths": 1.65, "electronic_permittivity": 2.72, "refractive_index_at_589_nm": 1.66, "refractive_index_at_589_nm_by_polarisation": {"along a": 1.66, "along b": 1.67, "along c": 1.66}, "birefringence_at_long_wavelengths": 0.011, "birefringence_at_589_nm": 0.011, "abbe_number": 80, "onset_of_direct_absorption_at_1_per_μm_eV": 7.96, "onset_above_band_gap_eV": 0.6, "onset_of_direct_absorption_at_10_per_μm_eV": 8.64, "direct_absorption_at_589_nm_per_μm": 0, "efficiency_of_an_ideal_solar_cell_0.5_μm_thick_by_direct_absorption_percent": 0.0}, "ground_state": {"method": "r²SCAN", "program": "dft", "energy_above_hull_meV_per_atom": 0, "magnetic_order": "none"}, "notes_on_the_results": {"notes": ["Every transition is moved up by 1.03 eV, which makes the least direct gap 7.73 eV, as in HSE06. The band gap in HSE06 is 7.36 eV, and without phonons nothing is absorbed between the two.", "The transition across r²SCAN's least direct gap, at Γ, is forbidden or nearly so: its Kane energy 2|p|²/m is under 0.01 eV. The first transition at that point whose mean Kane energy is 1 eV or more lies 0.10 eV higher.", "Some polarisation reaches 1 per μm at 7.85 eV, and at 8.09 eV all of them do, a spread of 0.24 eV. By axis, it is first reached at 7.85 eV along a, 8.02 eV along b and 8.09 eV along c.", "Up to 15 eV, the mean ε₂, smoothed by 0.1 eV, has peaks of 3.6 at 10.1 eV and 2.7 at 12.9 eV."]}, "run_times": {"this_property": ["HSE06 single point with band energies (24 atoms, 24 k-points, bands at 4 k-points): 26 s on 16 vCPUs (Intel Xeon).", "r²SCAN single point with independent-particle optics (24 atoms, 60 k-points, 30-point k-mesh for the optics, 143 bands, k·p interpolation between the k-points): 2.0 min on 4 vCPUs (Intel Xeon).", "r²SCAN single point with independent-particle optics (24 atoms, 60 k-points, 1 k-point for the optics, 57 empty bands): 44 s on 4 vCPUs (Intel Xeon).", "Together these used 18 vCPU-minutes."]}}